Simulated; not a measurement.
{"layers_of": "NH", "formula": "HN", "series": "Only the coverage changes.", "face": "Mo(321)", "about": "Part of a network of reactions for the thermal atomic layer deposition of Mo on itself. The slab was cut from the crystal at rev-vdW-DF2's lattice (a = 3.149 Å), and is 8.2 Å thick, with its lowest 45% of atoms held. It has narrow (110) terraces, between close-packed steps. In rev-vdW-DF2's tests of this slab with Cl, CO and an adatom, a finer k-mesh than the energies' moved an energy of adsorption by up to 0.02 eV (0.9%), a wider cell (where the site was the same) by 0.010 eV (0.5%), and more held layers by 0.007 eV (0.4%), where the percentages are of those energies' mean size.", "method": "Plane-wave PAW DFT in our DFT code. rev-vdW-DF2 made the structures and vibrations, from starts that learned potentials proposed, and r²SCAN+rVV10, optB88-vdW and RPBE are single points on those structures. optB88-vdW is close kin to rev-vdW-DF2, so their agreement shows little. RPBE has no dispersion, so it binds large fragments too weakly, to the slab and to each other. A star marks what is adsorbed. Energies are electronic, with no zero-point energy unless they say so. PET-MAD ran with D3 dispersion. The slab is Mo66, with its lowest 30 atoms held, in a cell of 1.11 nm² by 25 Å, with a dipole correction. Its k-mesh is 2×2 shifted for structures and 3×3 for energies, which are extrapolated from a Gaussian smearing of 0.2 eV. Each energy had a search for lower electronic states. rev-vdW-DF2's also tested for a magnet, and the other methods have spin only where it found one. Each layer is the lowest that was found with every copy whole and touching the slab, and with no atom of the slab over about 1.8 Å from its site. It has to repeat with the cell, so an order that doesn't fit is missed. Copies may not come within bonding distance, of about 1.25 single bonds, except by metal, Si or B atoms, or as bare P. Nothing here tests a layer against breaking up, or against a compound of the film.", "known_errors": ["Against 9 binding energies of H, O and small molecules on Ru, Rh and Ir, derived from measurements, the mean absolute error was 0.33 eV (29% of the mean size) in rev-vdW-DF2, 0.49 (43%) in r²SCAN+rVV10, 0.33 (29%) in optB88-vdW and 0.29 (25%) in RPBE. In rev-vdW-DF2, all of them were too strong. RPBE's error is mostly that of NH₃ and two alkanes, which it binds too weakly or not at all. In rev-vdW-DF2, 7 differences between them of over 0.2 eV (0.61 on average) were 25% off, and 100% had the right sign. So rev-vdW-DF2 missed our pass mark (0.2 eV and 25%, with differences under 50% off and 85% right in sign). Trends between faces are barely tested. No measured case had a halogen, a precursor or a large ligand, or was on Mo or a compound.", "Against the 7 densest layers seen in vacuum on Ru and Rh, the mean absolute error was 0.10 of a layer (17% of the mean size) in rev-vdW-DF2, 0.14 (23%) in r²SCAN+rVV10, 0.10 (17%) in optB88-vdW and 0.08 (14%) in RPBE. Ours end where one more molecule binds by under 30 kT, partly at assumed temperatures, and Cl's and Br's were 56% and 31% too dense in rev-vdW-DF2, though slow sticking may limit the measured ones. Against 2 measured falls of binding with coverage on Ru, the mean absolute error was 0.18 eV (41% of the mean size) in rev-vdW-DF2, 0.15 (34%) in r²SCAN+rVV10, 0.18 (40%) in optB88-vdW and 0.07 (16%) in RPBE. So rev-vdW-DF2 met our pass mark (20% in the layers, and 0.2 eV and 50% in the falls). No measured case was of a large ligand, or on Mo or a compound.", "For 42 random fragments and faces, a search twice as long from another seed differed by 0.010 eV a copy on average over 216 counts (4% of their mean change with coverage), and 0.24 at worst, where no atom of the slab had moved by over 0.8 Å. Where one had, it was 0.037 eV a copy on average over 69 counts (11% of their mean change with coverage), and 0.23 at worst.", "In 54 random cases with no spin in the narrower cells, VASP's r²SCAN+rVV10 gave the changes in a copy's mean energy with coverage within 0.011 eV of this program's on average (2.4% of their mean size), and 0.05 eV at worst."], "search": "At each count the learned potential PET-MAD began 64 to 96 relaxations, of ordered and random arrangements and of changes to the lowest. Another learned potential also ranked the lowest, with short anneals. DFT relaxed up to 4 of each count, and a lower one may exist.", "reaction": "NH3(g) → NH* + H2(g)", "how_to_read": "A further copy's energy is the mean for those added since the row before. Structures have z from the clean slab's highest atom. Distances between copies leave out H. Only the last listed copy vibrates, with everything else still, and it needn't be a typical one.", "clean_face_in_rev-vdW-DF2": {"sides_Å": [[9.96, 0.0], [-1.99, 11.18]], "repeats_of_its_smallest_cell": 6, "work_function_eV": 4.45, "highest_atoms_Å": "Mo 5.02 -0.02 -2.32; Mo 5.02 9.29 -2.31; Mo 3.02 1.84 -2.32; Mo 7.01 7.43 -2.32; Mo -0.96 5.56 -2.31; Mo 1.03 3.70 -2.32; Mo 6.00 2.38 -1.45; Mo 7.99 0.52 -1.45; Mo 4.01 4.24 -1.45; Mo 7.99 9.83 -1.45; Mo 0.03 7.97 -1.45; Mo 2.02 6.10 -1.45; Mo 0.97 10.40 -0.74; Mo 2.96 8.54 -0.74; Mo 0.97 1.08 -0.74; Mo 4.95 6.67 -0.74; Mo 6.94 4.81 -0.74; Mo 8.93 2.95 -0.74; Mo 3.97 10.88 0.00; Mo 5.96 9.02 0.00; Mo 3.96 1.57 0.00; Mo 7.95 7.16 0.00; Mo -0.02 5.30 0.00; Mo 1.97 3.43 0.00"}, "layers": [{"copies": 1, "per_nm²": 0.9, "each_further_copy_eV": {"rev-vdW-DF2": -1.36, "r²SCAN+rVV10": -1.45, "optB88-vdW": -1.37, "RPBE": -0.9, "range": "0.55 eV, 43% of their mean size (0.09 eV without RPBE)", "signs": "agree"}, "in_rev-vdW-DF2": {"copies_by_their_bonds": {"N to 3 Mo": 1}, "bonds_to_the_slab_Å": {"N–Mo": "2.06 to 2.18"}, "mean_bader_charge_e": -0.95, "work_function_eV": 4.28, "largest_move_of_a_slab_atom_Å": 0.16, "the_last_copy's_wavenumbers_cm-1": "267 379 525 635 663 3354", "structure_Å": "N 10.12 3.64 1.03; H 9.86 3.33 1.97"}}, {"copies": 4, "per_nm²": 3.6, "each_further_copy_eV": {"rev-vdW-DF2": -1.36, "r²SCAN+rVV10": -1.43, "optB88-vdW": -1.37, "RPBE": -0.87, "range": "0.56 eV, 45% of their mean size (0.07 eV without RPBE)", "signs": "agree"}, "mean_of_all_copies_eV": {"rev-vdW-DF2": -1.36, "r²SCAN+rVV10": -1.43, "optB88-vdW": -1.37, "RPBE": -0.88}, "in_rev-vdW-DF2": {"copies_by_their_bonds": {"N to 3 Mo": 4}, "bonds_to_the_slab_Å": {"N–Mo": "2.00 to 2.17"}, "to_the_nearest_other_copy_Å": "3.75 to 4.44", "mean_bader_charge_e": -0.95, "work_function_eV": 3.76, "largest_move_of_a_slab_atom_Å": 0.25, "the_last_copy's_wavenumbers_cm-1": "278 383 557 631 653 3366", "structure_Å": "N 0.15 3.60 1.04; H -0.11 3.28 1.98; N 6.15 7.32 1.00; H 5.86 7.01 1.93; N 5.70 11.07 0.65; H 6.17 11.61 1.38; N 1.98 11.05 1.07; H 1.68 10.70 1.99"}}, {"copies": 6, "per_nm²": 5.4, "each_further_copy_eV": {"rev-vdW-DF2": -1.2, "r²SCAN+rVV10": -1.2, "optB88-vdW": -1.21, "RPBE": -0.63, "range": "0.58 eV, 55% of their mean size (0.01 eV without RPBE)", "signs": "agree"}, "mean_of_all_copies_eV": {"rev-vdW-DF2": -1.3, "r²SCAN+rVV10": -1.35, "optB88-vdW": -1.32, "RPBE": -0.8}, "in_rev-vdW-DF2": {"copies_by_their_bonds": {"N to 3 Mo": 6}, "bonds_to_the_slab_Å": {"N–Mo": "2.00 to 2.18"}, "to_the_nearest_other_copy_Å": "3.75", "mean_bader_charge_e": -0.95, "work_function_eV": 3.4, "largest_move_of_a_slab_atom_Å": 0.22, "the_last_copy's_wavenumbers_cm-1": "286 438 559 603 676 3399", "structure_Å": "N 0.01 3.59 1.03; H -0.32 3.29 1.95; N 5.98 7.31 1.03; H 5.65 7.02 1.95; N 7.72 -0.11 0.65; H 8.21 0.44 1.36; N 2.00 11.04 1.03; H 1.67 10.74 1.95; N 3.74 3.62 0.65; H 4.23 4.17 1.37; N -0.24 7.34 0.65; H 0.24 7.89 1.36"}}, {"copies": 8, "per_nm²": 7.2, "each_further_copy_eV": {"rev-vdW-DF2": -1.07, "r²SCAN+rVV10": -1.06, "optB88-vdW": -1.09, "RPBE": -0.49, "range": "0.60 eV, 65% of their mean size (0.03 eV without RPBE)", "signs": "agree"}, "mean_of_all_copies_eV": {"rev-vdW-DF2": -1.25, "r²SCAN+rVV10": -1.28, "optB88-vdW": -1.26, "RPBE": -0.72}, "in_rev-vdW-DF2": {"copies_by_their_bonds": {"N to 3 Mo": 8}, "bonds_to_the_slab_Å": {"N–Mo": "2.00 to 2.16"}, "to_the_nearest_other_copy_Å": "2.75 to 3.77", "mean_bader_charge_e": -0.95, "work_function_eV": 3.17, "largest_move_of_a_slab_atom_Å": 0.28, "the_last_copy's_wavenumbers_cm-1": "288 379 521 593 649 3360", "structure_Å": "N 5.70 1.79 0.63; H 6.23 2.30 1.34; N -0.27 7.37 0.63; H 0.26 7.89 1.34; N 7.80 0.02 0.59; H 8.30 0.57 1.30; N 1.83 5.61 0.59; H 2.32 6.16 1.30; N 5.93 7.45 1.04; H 5.61 7.14 1.96; N 1.95 1.86 1.04; H 1.62 1.55 1.96; N 8.27 4.13 0.79; H 8.03 3.96 1.77; N 2.29 9.72 0.79; H 2.05 9.55 1.77"}}, {"copies": 10, "per_nm²": 9.0, "each_further_copy_eV": {"rev-vdW-DF2": -1.17, "r²SCAN+rVV10": -1.2, "optB88-vdW": -1.17, "RPBE": -0.55, "range": "0.65 eV, 64% of their mean size (0.03 eV without RPBE)", "signs": "agree"}, "mean_of_all_copies_eV": {"rev-vdW-DF2": -1.23, "r²SCAN+rVV10": -1.26, "optB88-vdW": -1.24, "RPBE": -0.69}, "in_rev-vdW-DF2": {"copies_by_their_bonds": {"N to 3 Mo": 10}, "bonds_to_the_slab_Å": {"N–Mo": "2.00 to 2.19"}, "to_the_nearest_other_copy_Å": "2.75 to 3.29", "mean_bader_charge_e": -0.94, "work_function_eV": 3.04, "largest_move_of_a_slab_atom_Å": 0.26, "the_last_copy's_wavenumbers_cm-1": "361 408 555 668 685 3315", "structure_Å": "N 7.69 -0.08 0.61; H 8.25 0.42 1.31; N 2.00 11.20 1.09; H 1.70 10.88 2.02; N 7.97 5.61 1.09; H 7.68 5.29 2.02; N 7.80 9.33 0.60; H 8.29 9.89 1.30; N 7.07 3.00 0.32; H 6.89 2.71 1.29; N 0.29 2.29 0.83; H 0.10 2.09 1.82; N 1.71 5.50 0.61; H 2.27 6.00 1.31; N 3.82 3.74 0.60; H 4.31 4.30 1.30; N 4.27 7.88 0.83; H 4.09 7.68 1.82; N 1.10 8.58 0.32; H 0.91 8.30 1.29"}}, {"copies": 12, "per_nm²": 10.8, "each_further_copy_eV": {"rev-vdW-DF2": -0.63, "r²SCAN+rVV10": -0.67, "optB88-vdW": -0.69, "RPBE": -0.02, "range": "0.67 eV, 133% of their mean size (0.06 eV without RPBE)", "signs": "too near zero to tell"}, "mean_of_all_copies_eV": {"rev-vdW-DF2": -1.13, "r²SCAN+rVV10": -1.16, "optB88-vdW": -1.15, "RPBE": -0.57}, "in_rev-vdW-DF2": {"copies_by_their_bonds": {"N to 3 Mo": 12}, "bonds_to_the_slab_Å": {"N–Mo": "2.03 to 2.12"}, "to_the_nearest_other_copy_Å": "2.73", "mean_bader_charge_e": -0.93, "work_function_eV": 2.74, "largest_move_of_a_slab_atom_Å": 0.4, "the_last_copy's_wavenumbers_cm-1": "380 477 567 667 728 3338", "structure_Å": "N 1.80 5.67 0.59; H 2.34 6.15 1.32; N 7.77 9.39 0.60; H 8.32 9.88 1.32; N 7.82 5.45 1.01; H 7.57 5.06 1.93; N 1.84 11.03 1.01; H 1.59 10.65 1.93; N 3.83 9.17 1.01; H 3.59 8.79 1.93; N -0.15 3.58 1.01; H -0.40 3.20 1.93; N 5.82 7.31 1.01; H 5.58 6.93 1.93; N 1.84 1.72 1.01; H 1.59 1.34 1.94; N 7.77 0.08 0.59; H 8.32 0.57 1.32; N 3.79 3.81 0.60; H 4.33 4.29 1.32; N 5.78 1.94 0.60; H 6.32 2.43 1.32; N 9.76 7.53 0.60; H 10.31 8.01 1.32"}}, {"copies": 14, "per_nm²": 12.6, "each_further_copy_eV": {"rev-vdW-DF2": -0.77, "r²SCAN+rVV10": -0.76, "optB88-vdW": -0.71, "RPBE": -0.04, "range": "0.73 eV, 128% of their mean size (0.06 eV without RPBE)", "signs": "agree"}, "mean_of_all_copies_eV": {"rev-vdW-DF2": -1.08, "r²SCAN+rVV10": -1.11, "optB88-vdW": -1.09, "RPBE": -0.5}, "in_rev-vdW-DF2": {"copies_by_their_bonds": {"N to 3 Mo": 6, "N to 4 Mo": 6, "N to 2 Mo": 2}, "bonds_to_the_slab_Å": {"N–Mo": "2.00 to 2.56"}, "to_the_nearest_other_copy_Å": "2.69 to 2.74", "mean_bader_charge_e": -0.89, "work_function_eV": 3.3, "largest_move_of_a_slab_atom_Å": 0.49, "the_last_copy_is_bonded": "N to 3 Mo", "the_last_copy's_wavenumbers_cm-1": "429 467 593 698 722 3349", "structure_Å": "N 8.28 4.25 0.88; H 8.07 4.09 1.87; N -0.72 9.09 0.08; H -0.62 9.19 1.10; N 1.26 7.20 0.10; H 1.27 7.39 1.11; N 6.26 6.14 0.90; H 6.03 5.94 1.88; N 0.31 2.41 0.90; H 0.09 2.21 1.89; N 7.13 10.81 0.14; H 7.40 11.21 1.05; N 3.27 5.35 0.08; H 3.39 5.47 1.09; N 2.32 0.53 0.88; H 2.08 0.37 1.86; N 4.30 8.02 0.88; H 4.07 7.85 1.87; N 5.26 3.47 0.08; H 5.28 3.68 1.09; N 7.16 1.53 0.12; H 7.34 1.89 1.07; N 3.00 3.03 1.70; H 2.61 2.61 2.55; N 8.94 6.77 1.70; H 8.55 6.36 2.55; N 2.31 9.88 0.89; H 2.07 9.72 1.87"}}, {"copies": 16, "per_nm²": 14.4, "each_further_copy_eV": {"rev-vdW-DF2": -0.53, "r²SCAN+rVV10": -0.56, "optB88-vdW": -0.56, "RPBE": -0.07, "range": "0.49 eV, 114% of their mean size (0.03 eV without RPBE)", "signs": "agree"}, "mean_of_all_copies_eV": {"rev-vdW-DF2": -1.01, "r²SCAN+rVV10": -1.04, "optB88-vdW": -1.02, "RPBE": -0.45}, "in_rev-vdW-DF2": {"copies_by_their_bonds": {"N to 3 Mo": 6, "N to 4 Mo": 6, "N to 2 Mo": 4}, "bonds_to_the_slab_Å": {"N–Mo": "1.96 to 2.38"}, "to_the_nearest_other_copy_Å": "2.68 to 2.80", "mean_bader_charge_e": -0.87, "work_function_eV": 3.25, "largest_move_of_a_slab_atom_Å": 0.54, "the_last_copy_is_bonded": "N to 3 Mo", "the_last_copy's_wavenumbers_cm-1": "462 479 598 724 744 3326", "structure_Å": "N 0.97 4.89 1.77; H 0.98 4.92 2.80; N 8.24 4.26 0.88; H 8.01 4.05 1.86; N -0.69 9.09 0.06; H -0.60 9.20 1.08; N 1.37 7.31 0.06; H 1.32 7.35 1.08; N 6.25 6.16 0.89; H 6.02 5.96 1.86; N 0.28 2.37 0.88; H 0.04 2.18 1.86; N 7.24 10.93 0.07; H 7.25 11.13 1.08; N 3.35 5.44 0.06; H 3.31 5.48 1.09; N 2.29 0.52 0.86; H 2.07 0.34 1.85; N 4.30 8.01 0.87; H 4.08 7.82 1.85; N 5.28 3.51 0.07; H 5.26 3.65 1.09; N 7.26 1.64 0.06; H 7.37 1.75 1.07; N 3.04 2.98 1.74; H 2.85 2.77 2.72; N 4.98 10.51 1.70; H 4.57 10.08 2.54; N 8.87 6.83 1.77; H 8.57 6.55 2.71; N 2.29 9.90 0.89; H 2.04 9.67 1.87"}}, {"copies": 18, "per_nm²": 16.2, "each_further_copy_eV": {"rev-vdW-DF2": -0.45, "r²SCAN+rVV10": -0.46, "optB88-vdW": -0.47, "RPBE": 0.03, "range": "0.50 eV, 142% of their mean size (0.02 eV without RPBE)", "signs": "too near zero to tell"}, "mean_of_all_copies_eV": {"rev-vdW-DF2": -0.95, "r²SCAN+rVV10": -0.98, "optB88-vdW": -0.96, "RPBE": -0.39}, "in_rev-vdW-DF2": {"copies_by_their_bonds": {"N to 2 Mo": 6, "N to 4 Mo": 6, "N to 3 Mo": 6}, "bonds_to_the_slab_Å": {"N–Mo": "1.97 to 2.39"}, "to_the_nearest_other_copy_Å": "2.73", "mean_bader_charge_e": -0.85, "work_function_eV": 3.04, "largest_move_of_a_slab_atom_Å": 0.54, "the_last_copy_is_bonded": "N to 2 Mo", "the_last_copy's_wavenumbers_cm-1": "257 442 495 636 810 3356", "structure_Å": "N 4.96 1.18 1.79; H 4.96 1.21 2.81; N 3.37 5.45 0.04; H 3.32 5.49 1.07; N 7.35 1.72 0.04; H 7.30 1.76 1.07; N 0.98 4.91 1.79; H 0.98 4.93 2.81; N 4.26 7.98 0.86; H 4.02 7.77 1.83; N -1.01 6.77 1.79; H -1.01 6.80 2.81; N 6.25 6.12 0.86; H 6.01 5.91 1.83; N 7.35 11.04 0.04; H 7.30 11.08 1.07; N -0.62 9.17 0.04; H -0.67 9.21 1.07; N 5.36 3.59 0.04; H 5.31 3.62 1.07; N 2.27 9.84 0.86; H 2.03 9.63 1.84; N 0.28 2.39 0.86; H 0.03 2.18 1.84; N 8.24 4.26 0.86; H 8.00 4.05 1.83; N 2.97 3.05 1.79; H 2.97 3.07 2.81; N 1.38 7.31 0.04; H 1.32 7.35 1.07; N 4.96 10.50 1.79; H 4.97 10.52 2.81; N 0.28 11.71 0.86; H 0.03 11.50 1.84; N 6.95 8.63 1.79; H 6.96 8.66 2.81"}}, {"copies": 24, "per_nm²": 21.6, "mean_of_all_copies_eV": {"rev-vdW-DF2": 0.03, "r²SCAN+rVV10": 0.05, "optB88-vdW": -0.01, "RPBE": 0.58}, "in_rev-vdW-DF2": {"copies_by_their_bonds": {"N to 3 Mo": 18, "N to 1 Mo": 6}, "bonds_to_the_slab_Å": {"N–Mo": "1.77 to 2.16"}, "to_the_nearest_other_copy_Å": "2.38 to 2.72", "mean_bader_charge_e": -0.82, "work_function_eV": 3.77, "largest_move_of_a_slab_atom_Å": 1.62, "the_last_copy_is_bonded": "N to 1 Mo", "the_last_copy's_wavenumbers_cm-1": "182 307 537 606 808 3258", "structure_Å": "N 6.98 0.07 0.40; H 7.41 0.71 1.08; N 3.07 3.82 0.41; H 3.40 4.56 1.05; N 1.00 5.65 0.40; H 1.43 6.30 1.08; N -1.02 7.35 0.38; H -0.59 8.01 1.05; N 7.05 9.41 0.41; H 7.38 10.15 1.05; N 4.96 1.76 0.38; H 5.38 2.42 1.06; N -0.82 3.50 1.40; H -1.29 2.89 2.08; N 5.24 7.23 1.41; H 4.72 6.65 2.08; N 3.17 9.08 1.40; H 2.70 8.48 2.08; N 1.31 11.11 1.25; H 0.76 10.58 1.94; N 1.25 1.64 1.41; H 0.73 1.06 2.08; N 7.29 5.52 1.25; H 6.73 5.00 1.94; N 1.08 8.64 0.10; H 0.95 8.46 1.11; N 9.10 1.16 0.09; H 8.99 0.93 1.09; N 7.06 3.06 0.10; H 6.93 2.88 1.11; N 5.16 4.91 0.07; H 5.05 4.63 1.05; N 3.13 6.75 0.09; H 3.02 6.52 1.09; N -0.82 10.50 0.07; H -0.92 10.22 1.05; N 1.41 4.33 2.90; H 1.03 4.83 3.71; N 7.53 8.16 3.01; H 7.04 8.75 3.70; N 5.40 9.91 2.90; H 5.00 10.41 3.71; N 3.44 11.80 3.03; H 2.93 12.43 3.66; N 3.54 2.57 3.01; H 3.06 3.15 3.71; N -0.54 6.21 3.03; H -1.05 6.84 3.67"}}], "denser_layers": "The search stopped once further copies bound over 3.5 eV more weakly than a lone one on PET-MAD. Beyond 18 in the cell further copies bind over 3.5 eV more weakly than a lone one in rev-vdW-DF2, so those rows are forced packings. A real layer may saturate well before that, or take up more by rebuilding the face further.", "whether_the_methods_agree_on_further_copies": {"margin_eV": 0.05, "on_each_member's_sign": {"agree": 6, "disagree": 0, "too_close_to_tell": 3}, "on_each_pair's_order": {"agree": 31, "disagree": 1, "too_close_to_tell": 4}}, "doubts": ["Some of these results are doubtful; see the notes after them."], "notes_on_the_results": {"doubts": ["With 24 in the cell, atoms of the slab move by up to 1.6 Å, which the listed structures don't show. So those energies include a lifting of atoms or a rebuilding of the face, which wasn't searched for itself. They can lie several eV a cell above the lowest, so no further copy's energy is listed between such a row and the next."]}, "run_times": ["a search for a fragment's layers with the learned potential PET-MAD (114 atoms): 2,376 s on 16 vCPUs (AMD EPYC).", "anneals by molecular dynamics, and relaxations with a learned potential, and not DFT, 10 runs (68 to 114 atoms): 93 to 134 s each on one shared H100.", "relaxations with a learned potential, and not DFT, 10 runs (68 to 114 atoms): 1 to 2 s each on one shared H100.", "rev-vdW-DF2 relaxation of a slab in our DFT code, 35 runs (66 to 114 atoms): 29 to 235 s each on 16 vCPUs (AMD EPYC).", "rev-vdW-DF2 single point on a slab in our DFT code, with a search for lower electronic states, 12 runs (66 to 114 atoms): 16 to 536 s each on 16 vCPUs (AMD EPYC).", "r²SCAN+rVV10 single point on a slab in our DFT code, with a search for lower electronic states, 11 runs (66 to 114 atoms): 117 to 262 s each on 16 vCPUs (AMD EPYC).", "optB88-vdW single point on a slab in our DFT code, with a search for lower electronic states, 11 runs (66 to 114 atoms): 36 to 110 s each on 16 vCPUs (AMD EPYC).", "RPBE single point on a slab in our DFT code, with a search for lower electronic states, 11 runs (66 to 114 atoms): 34 to 75 s each on 16 vCPUs (AMD EPYC).", "rev-vdW-DF2 force constants of an adsorbate by finite differences in our DFT code, 10 runs (68 to 114 atoms): 202 to 349 s each on 16 vCPUs (AMD EPYC)."]}